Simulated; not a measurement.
{"formula": "Tl2GeS3", "space_group": "P-1", "property": "electric field gradients and quadrupole couplings", "method": {"name": "r²SCAN+rVV10", "program": "dft", "known_error": "In our tests on 74 crystals, 83 quadrupole couplings of various elements lay typically 10% from the measured ones, and within 25% four times in five, though small ones can be far off."}, "notes": ["The gradients are for atoms at rest. Vzz is the tensor's principal value of largest size. A coupling is the size of eQVzz/h, for the isotope's tabulated quadrupole moment Q (Stone, IAEA, INDC(NDS)-0833, 2021). A site's number counts its element's sites in the structure's order.", "Spin–orbit coupling is left out, which can move the gradients at and beside Tl. In our tests it moved some heavy elements' by next to nothing, and Bi's in Bi₂Se₃ by over half.", "We haven't compared a gradient at Tl1 and Tl2 with measurement, so the known error doesn't cover it.", "The remaining notes are on the crystal's structure and ground state.", "The gap in r²SCAN+rVV10 is typically 20 to 30% too narrow, by our tests."], "caution": "Some of these results are doubtful; see the notes after them.", "values": {"sites": {"Tl1": {"Vzz_1e21_V_per_m2": -9.16, "asymmetry": 0.82}, "Tl2": {"Vzz_1e21_V_per_m2": -9.85, "asymmetry": 0.22}, "Ge": {"Vzz_1e21_V_per_m2": -6.9, "asymmetry": 0.97, "isotope": "73Ge", "quadrupole_coupling_size_MHz": 32.7, "highest_NQR_line_MHz": 5.01}, "S1": {"Vzz_1e21_V_per_m2": -13.6, "asymmetry": 0.6, "Vzz_axis": "at 89° to its shortest bond (to Ge)", "isotope": "33S", "quadrupole_coupling_size_MHz": 22.8, "highest_NQR_line_MHz": 12.0}, "S2": {"Vzz_1e21_V_per_m2": 13.9, "asymmetry": 0.06, "Vzz_axis": "towards a neighbouring Ge", "isotope": "33S", "quadrupole_coupling_size_MHz": 23.3, "highest_NQR_line_MHz": 11.6}, "S3": {"Vzz_1e21_V_per_m2": 13.2, "asymmetry": 0.11, "Vzz_axis": "towards a neighbouring Ge", "isotope": "33S", "quadrupole_coupling_size_MHz": 22.2, "highest_NQR_line_MHz": 11.1}}}, "structure": {"cell": {"a": 6.699, "b": 6.655, "c": 8.385, "alpha": 90.83, "beta": 68.78, "gamma": 67.44}, "sites": [["Tl", "2i", 0.1131, 0.059, 0.1714], ["Tl", "2i", 0.2548, 0.3127, 0.6126], ["Ge", "2i", 0.4307, 0.4527, 0.1862], ["S", "2i", 0.2375, 0.5284, 0.0046], ["S", "2i", 0.2454, 0.7114, 0.4142], ["S", "2i", 0.4907, 0.8842, 0.7663]], "relaxed_in": "r²SCAN+rVV10", "starting_structure": "a calculated one from the Materials Project"}, "ground_state": {"method": "r²SCAN+rVV10", "program": "dft", "energy_above_hull_meV_per_atom": 0, "magnetic_order": "none"}, "notes_on_the_results": {"notes": ["By Löwdin's projections, S1's p orbital along the axis of Vzz holds 1.75 electrons, and the two across it 1.38 each on average; S2's p orbital along the axis of Vzz holds 1.28 electrons, and the two across it 1.65 each on average; S3's p orbital along the axis of Vzz holds 1.29 electrons, and the two across it 1.64 each on average. These counts move charge from anions to cations, so they compare only between sites with like neighbours, and to about 0.03 electron. In our tests such counts followed large changes of a gradient, but not always those of about 10%.", "Where the asymmetry is near 1, Vzz's sign and axis say little.", "The remaining notes are on the crystal's structure and ground state.", "Learned potentials relaxed some other structures of this formula and put them higher, and DFT didn't calculate them, so one may still be lower."]}, "run_times": {"this_property": ["r²SCAN+rVV10 single point with electric field gradients (12 atoms, 120 k-points): 11 s on 16 vCPUs (AMD EPYC).", "r²SCAN+rVV10 single point (12 atoms, 120 k-points): 12 s on 16 vCPUs (AMD EPYC).", "Together these used 6.1 vCPU-minutes."]}}